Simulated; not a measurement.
{"formula": "La6AuIn5", "space_group": "Immm", "property": "Bader charges", "method": {"name": "r²SCAN, with Bader's analysis of the density", "program": "our DFT code", "known_error": "In our tests on over 100 crystals, our DFT code's and VASP's mean charges of an element differed by 0.01 e in the median, and by about 0.3 e at most, in perchlorates, where our DFT code's match a calculation with all the electrons."}, "notes": ["Sites are numbered by element in the order of the structure's list, and are given only where an element's atoms differ by 0.05 e or more.", "A Bader charge is not an oxidation state: in a salt it's usually smaller, and in an alloy it also counts how the atoms share the space.", "Our own script averages the atoms' charges, and gives any maximum of the density on a bond between two like atoms of a non-metal or metalloid to those atoms.", "Electrons between the atoms, as in an electride, count as an atom's unless the density has a maximum there.", "The values leave out spin–orbit coupling."], "caution": "The crystal's structure or ground state is in some doubt; see the notes after the results.", "structure": {"cell": {"a": 5.507, "b": 8.008, "c": 16.561}, "sites": [["La", "4g", 0, 0.2374, 0], ["La", "8l", 0, 0.2571, 0.339], ["Au", "2b", 0, 0.5, 0.5], ["In", "2c", 0.5, 0.5, 0], ["In", "4i", 0, 0, 0.1743], ["In", "4j", 0.5, 0, 0.3345]], "relaxed_in": "r²SCAN", "starting_structure": "a calculated one from the Alexandria database"}, "values": {"mean_charges_e": {"La": 1.25, "Au": -1.53, "In": -1.19}, "charges_of_unlike_sites_e": {"In1": -1.25, "In2": -1.23, "In3": -1.12}, "mean_basin_volumes_Å3": {"La": 25.9, "Au": 33.4, "In": 35.3}}, "ground_state": {"method": "r²SCAN", "program": "our DFT code", "energy_above_hull_meV_per_atom": 52, "magnetic_order": "ferromagnetic", "kind_of_order_is_decided_in_this_method": false}, "notes_on_the_results": {"notes": ["The remaining notes are on the crystal's structure and ground state.", "The magnetic order is undecided, since the lowest states are too close to rank with confidence. DFT often gives a metal weak moments that the real one lacks, so this one's may not be real."]}, "run_times": {"this_property": ["Our DFT code, r²SCAN single point with Bader charges (12 atoms, 243 k-points, spin-polarised): 56 s on 16 vCPUs (AMD EPYC)."]}}